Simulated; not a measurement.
{"formula": "RbSrAlF6", "space_group": "Imma", "property": "relaxed structure and formation energy", "method": {"name": "r²SCAN", "program": "dft", "known_error": "On oxides and halides in our tests, it missed measured formation enthalpies by 0.07 eV per atom and volumes by 1% on average. Its competing phases and elements may have used any of our builds. Put on one zero, their energies agreed within 0.13 meV per atom in nine of ten, but about one magnetic run in fifty ended in another state."}, "notes": ["A learned potential took the relaxation's first steps, and DFT finished it. No distortion of lower symmetry was looked for, except any that an order of spins or orbitals brings, so the crystal may be unstable against one.", "The hull is built from a list of measured and predicted phases of these elements, in the same method. Most of those were relaxed by a learned potential and then loosely by DFT, which in a few left the potential's cell as it was.", "A label such as F1 counts that element's sites, in the structure's order.", "The formation energy is relative to bcc Rb, fcc Sr (ferromagnetic in r²SCAN, unlike the real metal; the moments lower that metal by about 8 meV per Sr atom), fcc Al and F₂ molecules.", "Our list of phases has no other structure of this formula, so none was compared.", "The gap of a halide in r²SCAN is typically 25 to 35% too narrow, by our tests."], "values": {"formation_energy_eV_per_atom": -3.825, "energy_above_hull_meV_per_atom": 24, "cohesive_energy_eV_per_atom": 5.09, "band_gap_eV": 7.61, "gap_is_direct": false, "least_direct_gap_eV": 7.62, "density_g_per_cm3": 3.67, "volume_Å3_per_atom": 15.78, "magnetic_order": "none", "dimensions_of_bonding": 3, "is_polar": false, "nearest_neighbours_Å": {"Al–F": 1.78, "Sr–F": 2.35, "Rb–F": 2.77}, "neighbours": {"Rb": "11 F (9 at 2.77 to 3.15 and 2 at 3.63 Å) [1 more F at 3.87 Å]", "Sr": "8 F (2 at 2.35, 4 at 2.50 and 2 at 2.81 Å) [distorted SrF₈ hexagonal bipyramid]", "Al": "6 F (4 at 1.78 and 2 at 1.87 Å) [AlF₆ octahedron]", "F1": "2 Al at 1.87 Å (150° apart) and 2 Sr at 2.81 Å", "F2": "2 Sr at 2.35 Å (116° apart) and 3 Rb (1 at 2.77 and 2 at 3.63 Å)", "F3": "1 Al at 1.78 Å, 1 Sr at 2.50 Å and 2 Rb at 2.95 and 3.15 Å"}, "shortest_distances_of_other_pairs_Å": {"Al–Al": 3.61, "Sr–Al": 3.65, "Rb–Al": 3.84, "Sr–Sr": 3.98}, "lowest_mixture_of_other_formulas": [{"formula": "RbAlF4", "space_group": "Pmmn", "share_of_atoms": 0.667, "formation_energy_eV_per_atom": -3.654, "structure_is_from": "the Materials Project"}, {"formula": "SrF2", "space_group": "Fm-3m", "share_of_atoms": 0.333, "formation_energy_eV_per_atom": -4.24, "structure_is_from": "the Materials Project"}], "energy_above_that_mixture_meV_per_atom": 24}, "structure": {"cell": {"a": 7.222, "b": 7.956, "c": 9.888}, "sites": [["Rb", "4e", 0, 0.25, 0.5932], ["Sr", "4a", 0, 0, 0], ["Al", "4c", 0.25, 0.25, 0.25], ["F", "4e", 0, 0.25, 0.2013], ["F", "4e", 0, 0.25, 0.8735], ["F", "16j", 0.2167, 0.0916, 0.3754]], "relaxed_in": "r²SCAN", "before_relaxation": {"source": "a calculated one from the Alexandria database", "space_group": "Imma", "cell": {"a": 7.363, "b": 8.055, "c": 10.065}, "sites": [["Rb", "4e", 0, 0.25, 0.5957], ["Sr", "4a", 0, 0, 0], ["Al", "4c", 0.25, 0.25, 0.25], ["F", "4e", 0, 0.25, 0.2061], ["F", "4e", 0, 0.25, 0.8758], ["F", "16j", 0.2208, 0.0917, 0.3754]]}}, "notes_on_the_results": {"notes": ["Through its 8 F, Sr shares edges with 2 Sr and 4 Al. Through its 6 F, Al shares edges with 4 Sr, and corners with 2 Al (Al–F–Al 150°). That count leaves out Rb.", "No moments survive from a start with parallel spins.", "The band gap is indirect, from the zone-boundary point k = (0, 0, 1) to Γ. The least direct gap lies at Γ. Here k is in the reciprocal axes of the conventional cell."]}, "run_times": {"relaxation_and_ground_state": ["The learned potential PET-MAD, first guess at the structure, which DFT may not use (18 atoms): 20 s on 4 vCPUs (Intel Xeon).", "r²SCAN single point, 2 runs (18 atoms): 13 s (45 k-points, spin-polarised) and 18 s (5×5×5 k-mesh) on 4 vCPUs (Intel Xeon).", "r²SCAN relaxation (18 atoms, 45 k-points, 5 steps): 9 s on 16 vCPUs (Intel Xeon).", "r²SCAN single point with band energies (18 atoms, 45 k-points, bands at 55 k-points): 5 s on 16 vCPUs (Intel Xeon).", "r²SCAN single point with band energies (18 atoms, 45 k-points, bands at 8 k-points): 9 s on 4 vCPUs (Intel Xeon).", "Together these used 7.7 vCPU-minutes."]}}